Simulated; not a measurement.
{"formula": "Pt2Ga2Al", "space_group": "P-3m1", "property": "orbital make-up of the electronic states", "method": {"name": "r²SCAN, with Löwdin's projections of the states", "program": "our DFT code", "known_error": "In our tests on 61 crystals, our DFT code and VASP agreed within 0.05 eV on a centre and 1 point on a share nine times in ten, but another choice of orbitals often changes a share by 10 to 60% of itself, and typically moves a centre by 0.1 eV, or by 0.3 for an early metal's d and 0.7 for a metal's p."}, "notes": ["Our DFT code projects the states on free atoms' orbitals, made orthogonal by Löwdin's method, and our own script averages over energy, so counts and shares are approximate.", "A shell's centre is the mean energy of the middle 80% of its filled states, over all its element's atoms, and its marks are the means around their 10% and 90% points. Its count includes its share of the bonds, so a formally empty shell has one too.", "Energies are from the Fermi level, and states are counted down to −12 eV, or −17 for Ga 4s, Ga 4p and Al 3p. A shell may have gaps between its marks, so its centre is a mean and needn't be a level. Weight in a distant band can pull a mark far out, and the centre too.", "Densities of states are of both spins, and are converged to about 5%, except beside narrow peaks and in dips. Those at the Fermi level are averaged over about 0.1 eV, so beside a steep edge they take in its tail.", "The rest of the states lies in shells that aren't named, such as most elements' outer s, or in no orbital, as between the atoms. Most metals' empty p shells aren't projected on, so their neighbours' counts and shares take in part of that weight.", "These states are calculated without spin–orbit coupling, which would split Pt 5d."], "structure": {"cell": {"a": 4.245, "c": 5.178}, "sites": [["Pt", "2d", "1/3", "2/3", 0.1607], ["Ga", "2d", "1/3", "2/3", 0.6443], ["Al", "1a", 0, 0, 0]], "relaxed_in": "r²SCAN", "starting_structure": "a calculated one from the Alexandria database"}, "values": {"filled_shells": {"Pt 5d": {"electrons_per_atom": 9.0, "centre_eV": -4.29, "lower_mark_eV": -6.6, "upper_mark_eV": -2.3}, "Ga 4s": {"electrons_per_atom": 1.0, "centre_eV": -7.5, "lower_mark_eV": -10.3, "upper_mark_eV": -2.5}, "Ga 4p": {"electrons_per_atom": 2.1, "centre_eV": -4.35, "lower_mark_eV": -8.7, "upper_mark_eV": -1.0}, "Al 3p": {"electrons_per_atom": 2.0, "centre_eV": -4.75, "lower_mark_eV": -9.3, "upper_mark_eV": -0.9}}, "states_at_the_fermi_level_per_eV_per_atom": 0.18, "mean_states_per_eV_per_atom_in_ranges_from_the_fermi_level": {"−1.5 to 0 eV": 0.32, "−0.3 to 0 eV": 0.2, "0 to 0.3 eV": 0.17, "0 to 1.5 eV": 0.18}, "shares_at_the_fermi_level_percent": {"Ga 4p": 32, "Pt 5d": 26, "Al 3p": 18, "Ga 4s": 10, "the rest": 14}, "states_at_the_fermi_level_per_eV_per_atom_of_its_element": {"Pt 5d": 0.12, "Ga 4s": 0.046, "Ga 4p": 0.14, "Al 3p": 0.16}}, "ground_state": {"method": "r²SCAN", "program": "our DFT code", "energy_above_hull_meV_per_atom": 29, "magnetic_order": "none"}, "notes_on_the_results": {"notes": ["Within 1.5 eV of the Fermi level the density of states, per eV and atom and averaged over about 0.1 eV, is highest (0.49) at −1.30 eV. Within 1.5 eV of the Fermi level it is lowest (0.15) at +0.35 eV."]}, "run_times": {"this_property": ["Our DFT code, r²SCAN single point with density of states (5 atoms, 700 k-points, 4,212-point k-mesh for the density of states): 24 s on 4 vCPUs (AMD EPYC)."]}}